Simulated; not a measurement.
{"formula": "YVF5", "space_group": "C2/c", "property": "band gap", "method": {"name": "HSE06, without phonons or spin–orbit coupling", "program": "dft", "known_error": "In our tests on 44 magnetic insulators of 3d metals, HSE06 missed the measured gap, mostly an edge of absorption, by 0.7 eV on average, and was usually too wide."}, "notes": ["Excitations within a partly filled d shell can absorb light far below this gap.", "Coordinates of k are in the reciprocal axes of the conventional cell.", "The remaining notes are on the crystal's structure and ground state.", "r²SCAN+U can choose the wrong magnetic order, or give one to a crystal that really has none."], "caution": "The crystal's structure or ground state is in some doubt; see the notes after the results.", "structure": {"cell": {"a": 9.117, "b": 6.698, "c": 7.598, "beta": 114.3}, "sites": [["Y", "4e", 0, 0.45, 0.25], ["V", "4a", 0, 0, 0], ["F", "4e", 0, 0.1168, 0.25], ["F", "8f", 0.0082, 0.314, 0.9648], ["F", "8f", 0.245, 0.0271, 0.627]], "relaxed_in": "r²SCAN+U (U = 1 eV on V)", "starting_structure": "a calculated one from the Alexandria database"}, "values": {"band_gap_eV": 3.79, "gap_type": "indirect, but nearly direct", "valence_top_at": "zone-boundary point k = (0.5, 0.5, −0.5)", "conduction_bottom_at": "Γ", "least_direct_gap_eV": 3.81, "least_direct_gap_at": "Γ", "sizes_of_the_largest_moments_within_atomic_spheres_μB": {"V": 2.25}}, "ground_state": {"method": "r²SCAN+U", "program": "dft", "energy_above_hull_meV_per_atom": 69, "band_gap_eV": 2.82, "magnetic_order": "antiferromagnetic", "kind_of_order_is_decided_in_this_method": false}, "notes_on_the_results": {"notes": ["The remaining notes are on the crystal's structure and ground state.", "The magnetic order is undecided, since the lowest states are too close to rank with confidence.", "The gap depends on the order: in r²SCAN+U and on the same k-points, another state, with a net moment of 3.0 μB per formula unit, has a gap that is 0.31 eV narrower."]}, "run_times": {"this_property": ["HSE06 single point with band energies (14 atoms, 45 k-points, bands at 5 k-points, spin-polarised): 42 s on 16 vCPUs (AMD EPYC)."]}}